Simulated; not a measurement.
{"formula": "SrTiO3", "space_group": "Pm-3m", "property": "a dopant's or impurity's charge states, levels and formation energy", "of": {"defect": "Br on O's site"}, "series": ["Guests on O's site in SrTiO3 (Pm-3m)", "Br on O's site in different crystals"], "results": {"r²SCAN": {"method": {"name": "r²SCAN supercell at one k-point, searched from several starting structures in PBEsol, corrected for its size, and set against HSE06's band edges, with the energies of the states that are stable or nearly so from a larger supercell of 130 atoms", "program": "VASP 6.6.1 for the supercells and the alignment of the band edges, and our DFT code for the host's permittivities, gap in HSE06 and competing phases, with our own scripts for the search, the relaxations and the size correction", "known_error": "As it's run here, 16 levels of single donors were 0.12 eV from measured ones on average, or 39% of their mean depth. It gave no value for 4 more, which may be the harder ones. The tests of the method as it's run here weren't blind: the calculation, and our rules for which values count, were refined after results on those cases had been seen, though nothing was fitted to them. With earlier builds and no larger supercell, a blind test missed our pass mark on 20 donors, whose depths were 0.15 eV from measured ones on average (75% of the mean depth). Formation energies were checked only for 8 interstitial 3d metals in Si, and were 0.43 eV (16%) from measured ones on average, and mostly too low.", "formation_energies": "They are VASP's, all lowered by 0.18 eV, which is our DFT code's difference from it on single points at a charge of +1, each with its own elements. That is because VASP's PAW files here are lighter."}, "values": {"host_band_gap_in_HSE06_eV": 3.33, "stable_charges": [1, 0], "further_charges_may_be_stable": true, "transition_levels": [{"charges": "+1/0", "rests_on": "a hydrogen-like model with r²SCAN's band mass", "above_valence_band_eV": 3.33, "below_conduction_band_eV": 0.0, "kind": "shallow donor"}], "formation_energy_with_fermi_level_at_valence_band_top_eV": {"+1": 0.37, "0": 3.7}, "formation_energy_with_fermi_level_in_mid_gap_eV": 2.04, "growth_for_these_energies": {"favours_the_defect": "most", "chemical_potentials_from_elements_at_0_K_eV": {"Br": -2.48, "O": -4.68}, "in_equilibrium_with": ["solid SrBr₂ from the Materials Project", "solid TiO from the Materials Project"]}}, "bader_charges": {"method": "Bader's partition of r²SCAN's density in our DFT code, on VASP's structures and spins, in units of e. They are usually much smaller than formal charges.", "by_the_cell's_charge": {"+1": {"guest": -0.65, "atom_that_it_replaces": -1.32, "nearest_neighbours": [{"element": "Sr", "count": 4, "mean_charge": 1.61, "in_the_perfect_crystal": 1.63}, {"element": "Ti", "count": 2, "mean_charge": 2.26, "in_the_perfect_crystal": 2.34}, {"element": "O", "count": 3, "mean_charge": -1.29, "in_the_perfect_crystal": -1.32}]}}}, "second_code": {"method": "Our DFT code repeated the stable states in r²SCAN as single points on VASP's structures and spins, with its own PAW files and its own energies of the elements. It then searched each for a lower electronic state, with the spin free and the atoms held. The structures, the band edges, any change in a larger supercell and any hydrogen-like estimate are taken from the first calculation, so those aren't checked.", "formation_energy_from_the_elements_in_mid_gap": {"VASP_eV": 4.42, "dft_eV": 4.24, "difference_as_percent": -4.0}, "search_by_charge": {"+1": "It found no state more than 0.05 eV lower."}}}, "HSE06": {"method": {"name": "HSE06 supercell at one k-point, with the atoms relaxed from where r²SCAN left them after a search in PBEsol, and corrected for its size, with r²SCAN's changes of energy in a larger supercell of 130 atoms", "program": "Our DFT code, after the semilocal runs in VASP 6.6.1, with our own scripts for the search, the relaxations and the size correction", "known_error": "As it's run here, 19 levels of single donors were 0.10 eV from measured ones on average, or 32% of their mean depth. It gave no value for 1 more, which may be the harder ones. The tests of the method as it's run here weren't blind: the calculation, and our rules for which values count, were refined after results on those cases had been seen, though nothing was fitted to them. With an earlier build of VASP, no larger supercell and the atoms held, a blind test missed our pass mark on 20 donors, whose depths were 0.13 eV from measured ones on average (59% of the mean depth)."}, "values": {"host_band_gap_eV": 3.33, "stable_charges": [1, 0], "further_charges_may_be_stable": true, "transition_levels": [{"charges": "+1/0", "rests_on": "a hydrogen-like model with r²SCAN's band mass", "above_valence_band_eV": 3.33, "below_conduction_band_eV": 0.0, "kind": "shallow donor"}]}}, "DD-RSH-CAM": {"method": {"name": "DD-RSH-CAM supercell at one k-point, with the atoms relaxed from where r²SCAN left them after a search in PBEsol, and corrected for its size, with r²SCAN's changes of energy in a larger supercell of 130 atoms", "program": "Our DFT code, after the semilocal runs in VASP 6.6.1, with our own scripts for the search, the relaxations and the size correction", "known_error": "As it's run here, 20 levels of single donors were 0.15 eV from measured ones on average, or 50% of their mean depth, and mostly too deep. The tests of the method as it's run here weren't blind: the calculation, and our rules for which values count, were refined after results on those cases had been seen, though nothing was fitted to them. With an earlier build of VASP, no larger supercell and the atoms held, a blind test missed our pass mark on 17 donors, whose depths were 0.19 eV from measured ones on average (79% of the mean depth)."}, "values": {"host_band_gap_eV": 4.27, "stable_charges": [1, 0], "further_charges_may_be_stable": true, "transition_levels": [{"charges": "+1/0", "rests_on": "a hydrogen-like model with r²SCAN's band mass", "above_valence_band_eV": 4.27, "below_conduction_band_eV": 0.0, "kind": "shallow donor"}]}}}, "agreement": "The functionals r²SCAN, HSE06 and DD-RSH-CAM agree that this defect can turn positive (a donor level), and that it is stable at a charge of +1 and 0. A level counts here however deep it is, and needn't dope the crystal. Further charges may be stable in each. The one level that can be compared is (+1/0): r²SCAN, HSE06 and DD-RSH-CAM make it shallow by the same hydrogen-like model, and differ by under 1% of the gap. These results aren't independent: the hybrids start from r²SCAN's structures and spins, or from each other's, and try no other charge, and r²SCAN takes HSE06's band edges.", "formation_energy_from_the_elements_in_mid_gap": {"about": "The guest comes from its element at 0 K, and any atom that it replaces returns to its own, so no compound limits their chemical potentials. The Fermi level is in the middle of HSE06's gap, and each method has its own lowest charge there. The elements have r²SCAN's structures and magnetic orders in each method, but for weak moments and moves worth under 0.05 eV, and any change that r²SCAN found in a larger supercell is added in each. Unless it's noted otherwise, the r²SCAN and rev-vdW-DF2 values are VASP's, shifted by our DFT code's difference from it on single points in r²SCAN. The HSE06 value comes from the same code and supercells as its levels, with no dispersion forces. The rev-vdW-DF2 value comes from single points in VASP on r²SCAN's structures and spins, at each charge within 0.5 eV of the lowest in r²SCAN. HSE06's and rev-vdW-DF2's formation energies haven't been checked against measurements.", "r²SCAN": {"program": "VASP, shifted towards our DFT code", "charge": 1, "energy_eV": 4.24}, "HSE06": {"program": "our DFT code", "charge": 1, "energy_eV": 3.92, "by_charge_with_fermi_level_at_valence_band_top_eV": {"+1": 2.25}}, "rev-vdW-DF2": {"program": "VASP, shifted towards our DFT code", "charge": 1, "energy_eV": 4.22}, "agreement": {"on_the_sign": "they agree", "spread_eV": 0.32, "spread_as_percent_of_the_mean_size": 8}}, "explaining_quantities": {"about": "These are for the first supercell, and the charges that came out stable, except those whose energy is only an estimate. Each functional relaxes from the last one's structure, and stops once it's predicted to gain under 8 meV more (16 in r²SCAN, after its first step), so distances may be a few hundredths of an Å off its own minimum, or still the last one's. One k-point can split bonds that should be equal, by as much as 6% for a soft centre in a narrow gap, and so a splitting of that size doesn't show a real distortion. A guest's move off its site may be false too. Orbitals are Kohn–Sham ones at the supercell's one k-point, which misses the band edges, and count from that functional's own valence-band top with no correction for the cell's charge, so they aren't transition levels. The nearest atoms needn't all be bonded.", "host_band_edges_on_r²SCAN's_structure_with_the_mean_potentials_aligned": {"r²SCAN": {"valence_band_top_eV": 0.0, "conduction_band_bottom_eV": 2.24}, "HSE06": {"valence_band_top_eV": -0.7, "conduction_band_bottom_eV": 2.63}}, "r²SCAN": {"moments_and_shares": "within VASP's atomic spheres", "nearest_atoms_of_the_replaced_atom_Å": {"Ti": [1.95, 1.95]}, "by_charge": {"+1": {"no_atom_moved_in_this_functional": true, "nearest_atoms_Å": {"Ti": [2.39, 2.39], "Sr": [2.8, 2.84], "O": [2.83, 2.86, 2.9, 2.92, 2.92, 2.93, 2.94, 2.95]}, "guest_off_its_site_Å": 0.4, "largest_move_of_a_host_atom_Å": 0.44, "the_cell's_moment_μB": 0, "highest_filled_orbital": {"eV": -0.33, "percent_on_the_guest": 0}, "lowest_empty_orbital": {"eV": 2.57, "percent_on_the_guest": 0}}}}, "HSE06": {"moments_and_shares": "Hirshfeld's and Voronoi's, in our DFT code", "nearest_atoms_of_the_replaced_atom_Å": {"Ti": [1.95, 1.95]}, "by_charge": {"+1": {"nearest_atoms_Å": {"Ti": [2.38, 2.39], "Sr": [2.81, 2.85], "O": [2.83, 2.85, 2.89, 2.91, 2.92, 2.93, 2.95, 2.96]}, "guest_off_its_site_Å": 0.35, "largest_move_of_a_host_atom_Å": 0.41, "the_cell's_moment_μB": 0, "highest_filled_orbital": {"eV": -0.31, "percent_on_the_guest": 0}, "lowest_empty_orbital": {"eV": 3.75, "percent_on_the_guest": 0}}}}, "DD-RSH-CAM": {"moments_and_shares": "Hirshfeld's and Voronoi's, in our DFT code", "nearest_atoms_of_the_replaced_atom_Å": {"Ti": [1.95, 1.95]}, "by_charge": {"+1": {"nearest_atoms_Å": {"Ti": [2.39, 2.39], "O": [2.83, 2.86, 2.9, 2.92, 2.93, 2.93, 2.96, 2.97], "Sr": [2.85, 2.87]}, "guest_off_its_site_Å": 0.32, "largest_move_of_a_host_atom_Å": 0.42, "the_cell's_moment_μB": 0, "highest_filled_orbital": {"eV": -0.29, "percent_on_the_guest": 0}, "lowest_empty_orbital": {"eV": 4.69, "percent_on_the_guest": 0}}}}}, "structure": {"host": {"relaxed_in": "r²SCAN", "relaxed_by": "our DFT code", "cell": {"a": 3.907}, "sites": [["Sr", "1a", 0, 0, 0], ["Ti", "1b", 0.5, 0.5, 0.5], ["O", "3c", 0, 0.5, 0.5]], "starting_structure": "a measured one from the Crystallography Open Database"}, "defect_in_r²SCAN": {"supercell_vectors_Å": [[3.907, 7.813, 3.907], [3.907, 3.907, -7.813], [-3.907, 7.813, -3.907]], "the_16_nearest_atoms_from_the_guest_by_charge_Å": {"+1": [["Ti", 2.35, -0.38, 0.1], ["Ti", -2.34, -0.45, 0.07], ["Sr", 0.0, 1.8, -2.14], ["O", -2.37, 1.55, 0.06], ["Sr", 0.05, 1.74, 2.24], ["O", 2.4, 1.56, 0.07], ["O", -2.18, -0.4, -1.86], ["O", 2.21, -0.4, -1.86], ["O", 2.09, -0.35, 2.01], ["O", -2.1, -0.4, 2.01], ["O", 1.83, -2.3, 0.09], ["O", -1.84, -2.31, 0.07], ["Sr", -0.05, -2.39, -1.9], ["Sr", 0.02, -2.37, 2.04], ["O", 0.02, 3.26, 0.07], ["O", 0.0, -0.49, -3.65]]}}}, "notes": {"on all the methods": ["The perfect crystal gains by a distortion that a defect or a carrier set off in another calculation, so it is probably unstable at 0 K. These numbers count from the undistorted form, and a state whose cell has taken up that distortion comes out too low.", "Charges from +1 to −1 were calculated, in a supercell of 60 atoms whose images lie 9.6 Å apart. There, at one mean-value k-point, away from Γ, VASP relaxed 20 defect structures with PBEsol, and then, with r²SCAN, the best at each charge that the defect held. A relaxation stops, often at its first step in the second functional, once it is predicted to gain under 4 meV more in the first or 8 meV in the second (16 after its first step), and that gain is counted. One that runs out of steps may have up to 50 meV left. The size correction (after Kumagai and Oba) uses a static permittivity taken as over 200. In our DFT code's perturbation theory with r²SCAN a polar vibration is imaginary, at 91i cm⁻¹, so the crystal has no static permittivity of its own, and that vibration is taken as real and very soft. Of the structures in PBEsol, 12 began from random distortions, at a charge of +1. Where PBEsol left other forms near the best there, the lowest few were relaxed in r²SCAN too. That stage found no clearly lower state that is counted.", "At a charge of −1 the extra electrons spread widely from each of the search's usual starting structures that settled in PBEsol, whose conduction band lies too low. So two distorted starting structures were relaxed again at a k-point where that band lies 0.10 eV higher. None gave a settled structure with those electrons localised in the gap. A DX centre isn't ruled out.", "Only the nearest neighbours are listed, so longer bonds may be left out.", "Every value leaves out spin–orbit coupling, which in r²SCAN narrows the host's gap by 0.02 eV (1%).", "The host was relaxed with its symmetry kept. On a coarser k-mesh that both codes took, VASP's gap with the supercell's PAW files differs from our DFT code's in HSE06 by −0.077 eV (−2.3%), and in DD-RSH-CAM by −0.089 eV (−2.1%). The conduction-band bottom is set by our DFT code's gap, so depths below it from VASP's cells would change by as much against VASP's own.", "DD-RSH-CAM's share of exact exchange comes from the electronic permittivity in r²SCAN, and wasn't made self-consistent. Fitted to the screening in the random-phase approximation on r²SCAN's bands, its inverse range is 1.43 Å⁻¹.", "The search can still miss a lower structure. In 91 settled defects of a random sample, twelve further random starting structures at each charge that they held lowered the least energy at some Fermi level by over 0.1 eV in 11, in r²SCAN's first supercell. The median of those falls was 0.4 eV (17% of the gap), and the largest 1.9 eV. Counting unstable charges too, 27 of 424 states fell by over 0.1 eV. This record's values include no such further random structures.", "To scale any error here, 0.1 eV is 3% of this crystal's gap in HSE06. The tests and other runs of ours that the methods' notes cite mostly used earlier builds of the programs."], "on r²SCAN": ["Aligned by the mean electrostatic potential, HSE06's valence-band top lies 0.70 eV below r²SCAN's, and its conduction-band bottom 0.39 eV above r²SCAN's, whose gap is 2.24 eV with the supercell's settings. Unless it is said below, a deep level stays put while those edges move, so its depth changes by that edge's shift.", "With r²SCAN, VASP also relaxed the states that are stable or nearly so in a larger supercell, of 130 atoms whose images lie 12.4 Å apart, and corrected them likewise. That changed their energies by −0.23 eV at +1. The results include those changes, while the structures are the first cell's. Any other charge takes the change of the nearest one that was repeated. Counting from the valence-band top, the first cell alone gave (+1/0) shallow, under 0.01 eV from the conduction-band bottom by a hydrogen-like model. A still larger cell might move the formation energy by up to as much again, either way.", "The level (+1/0) is shallow: no deeper state of its electron was found by a search that began in PBEsol, and a hydrogen-like model with a calculated band mass of 0.89 free-electron masses binds it by under 0.01 eV.", "At a charge of +1, it has 2 Ti at 2.39 Å, 4 Sr at 2.80 to 3.13 Å and 3 O at 2.83 to 2.90 Å, where O had 2 Ti at 1.95 Å, 4 Sr at 2.76 Å and 3 O at 2.76 Å, and lies 0.4 Å off the site.", "Br₂ and O₂ are taken as no richer than at 1000 K and 1 bar, and all else is at 0 K.", "The supercell's shape and volume were held, and the strain around this Br reaches its images, so the formation energies may be too high or too low.", "In such a compound of Ti, HSE06's gap may be too wide as well as too narrow, and the levels' depths err with it. The edges' error also passes into the formation energies of charged states, and of those with a shallow or localised carrier.", "The chemical potentials rest on energies at 0 K in r²SCAN, by our DFT code, of the elements, the host and any competing phases, each relaxed within its symmetry and searched for lower magnetic states in small cells. Those phases were picked from lists of known and predicted crystals by earlier calculations and learned potentials' estimates, so one may have been missed. Unmeasured cells that seem to be only the host with a little of the guest weren't counted.", "The formation energy depends only on the difference between the two chemical potentials, and other pairs may give the same."], "on HSE06": ["Our DFT code then relaxed the perfect cell and two of the defect's structures in HSE06, on the same lattice. The perfect cell's atoms hardly moved. The valence-band top is the perfect cell's highest level, moved by HSE06's step from its k-point to the true top, and the gap of 3.3 eV is HSE06's by our DFT code.", "At each structure's end our DFT code searched for a lower electronic state, with the net spin free. The atoms were held in that search, so it can miss a state that is lower only once they have moved. For the states that count it found none more than 0.03 eV lower.", "With r²SCAN, VASP also relaxed the states that are stable or nearly so in a larger supercell, of 130 atoms whose images lie 12.4 Å apart, and corrected them likewise. That changed their energies by −0.23 eV at +1. HSE06 wasn't run in that cell, and its energies at those charges are given the same changes. Any other charge takes the change of the nearest one that was repeated.", "As the Fermi level rises through the gap, the defect's charge goes from +1 to 0. (+1/0) is shallow: no deeper state of its electron was found, and a hydrogen-like model with a calculated band mass of 0.89 free-electron masses binds it by under 0.01 eV. No negative state was found to be stable in the gap.", "Counting from the valence-band top, the study from r²SCAN's energies, in the same gap, has (+1/0) shallow, under 0.01 eV from the conduction-band bottom by a hydrogen-like model.", "At a charge of +1, it has 2 Ti at 2.39 Å, 4 Sr at 2.81 to 3.12 Å and 3 O at 2.83 to 2.89 Å, where O had 2 Ti at 1.95 Å, 4 Sr at 2.76 Å and 3 O at 2.76 Å, and lies 0.4 Å off the site.", "In HSE06 some of the charge is in a band at a charge of 0, so that state is left out.", "The defect's own relaxation in HSE06 gained 0.07 eV at +1.", "These further numbers aren't settled. A state at a charge of 0 isn't counted, since some of the charge is in a band. If it is counted, then by HSE06's own states, at +1 and 0, (+1/0) lies 0.22 eV inside the conduction band. The energy of so spread an electron depends on the cell. At its one k-point, the perfect crystal's lowest empty level lies 0.43 eV above the conduction-band bottom, and the electron gains up to 0.18 eV by exchange with itself.", "A shallow level's depth isn't the hybrid's own, since the model takes the mass and permittivity that the study in r²SCAN used. In such a compound of Ti, HSE06's gap may be too wide as well as too narrow, and the levels' depths err with it."], "on DD-RSH-CAM": ["Our DFT code then relaxed the perfect cell and two of the defect's structures in DD-RSH-CAM, on the same lattice. The perfect cell's atoms hardly moved. The valence-band top is the perfect cell's highest level, moved by DD-RSH-CAM's step from its k-point to the true top, and the gap of 4.3 eV is DD-RSH-CAM's by our DFT code. DD-RSH-CAM's share of exact exchange falls from 100% at short range to 18% at long range, which is the inverse of the crystal's electronic permittivity, and is half way between at 0.3 Å. Where a band edge is made of d levels whose shell isn't full, DD-RSH-CAM's gap can be far too wide: by 1 to 3 eV in the monoxides from MnO to NiO (Liu et al., 2020, J. Phys.: Condens. Matter 32, 015502). In our tests it is 0.7 eV too wide in TiO₂, whose shell is empty, and in LiCoO₂, whose cobalt has no moment, it is 6.5 eV where HSE06 gives 4.2.", "At each structure's end our DFT code searched for a lower electronic state, with the net spin free. The atoms were held in that search, so it can miss a state that is lower only once they have moved. For the states that count it found none more than 0.03 eV lower.", "With r²SCAN, VASP also relaxed the states that are stable or nearly so in a larger supercell, of 130 atoms whose images lie 12.4 Å apart, and corrected them likewise. That changed their energies by −0.23 eV at +1. DD-RSH-CAM wasn't run in that cell, and its energies at those charges are given the same changes. Any other charge takes the change of the nearest one that was repeated.", "As the Fermi level rises through the gap, the defect's charge goes from +1 to 0. (+1/0) is shallow: no deeper state of its electron was found, and a hydrogen-like model with a calculated band mass of 0.89 free-electron masses binds it by under 0.01 eV. No negative state was found to be stable in the gap.", "Counting from the valence-band top, the study from r²SCAN's energies, in HSE06's gap of 3.3 eV, has (+1/0) shallow, under 0.01 eV from the conduction-band bottom by a hydrogen-like model.", "At a charge of +1, it has 2 Ti at 2.39 Å, 3 O at 2.83 to 2.90 Å and 4 Sr at 2.85 to 3.10 Å, where O had 2 Ti at 1.95 Å, 4 Sr at 2.76 Å and 3 O at 2.76 Å, and lies 0.3 Å off the site.", "In DD-RSH-CAM some of the charge is in a band at a charge of 0, so that state is left out.", "The defect's own relaxation in DD-RSH-CAM gained 0.13 eV at +1.", "These further numbers aren't settled. A state at a charge of 0 isn't counted, since some of the charge is in a band. If it is counted, then by DD-RSH-CAM's own states, at +1 and 0, (+1/0) lies 0.02 eV below the conduction-band bottom. The energy of so spread an electron depends on the cell. At its one k-point, the perfect crystal's lowest empty level lies 0.44 eV above the conduction-band bottom, and the electron gains up to 0.36 eV by exchange with itself.", "A shallow level's depth isn't the hybrid's own, since the model takes the mass and permittivity that the study in r²SCAN used."]}, "run_times": ["HSE06 single point, with a search for lower states, in our DFT code (60 atoms): 207 s on 8 vCPUs (AMD EPYC).", "HSE06 relaxation, with a search for lower states, in our DFT code, 3 runs (60 atoms): 83 to 1,087 s each on 8 vCPUs (AMD EPYC, Intel Xeon).", "HSE06 band edges of the host in our DFT code (5 atoms): 6 s on 16 vCPUs (AMD EPYC).", "DD-RSH-CAM single point, with a search for lower states, in our DFT code (60 atoms): 386 s on 8 vCPUs (AMD EPYC).", "DD-RSH-CAM relaxation, with a search for lower states, in our DFT code, 3 runs (60 atoms): 120 to 1,918 s each on 8 vCPUs (AMD EPYC).", "DD-RSH-CAM band edges of the host in our DFT code (5 atoms): 7 s on 16 vCPUs (AMD EPYC).", "HSE06 single point of a reference in our DFT code, 2 runs (2 to 4 atoms): 10 to 15 s each on 8 vCPUs (AMD EPYC).", "r²SCAN single point, with a search for lower states, in our DFT code, 2 runs (60 atoms): 43 to 68 s each on 8 vCPUs (AMD EPYC, Intel Xeon).", "r²SCAN single point of a reference in our DFT code, 2 runs (2 to 4 atoms): 4 to 9 s each on 8 vCPUs (AMD EPYC, Intel Xeon)."]}